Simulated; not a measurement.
{"formula": "YPO4", "space_group": "I4_1/amd", "property": "point defect", "of": {"defect": "interstitial O"}, "method": {"name": "r²SCAN supercell at one k-point, searched from several starting structures in PBEsol, corrected for its size, and set against HSE06's band edges", "program": "VASP 6.6.1, with our DFT code for the band edges and the permittivity, our DFT code for the search for higher spins, and pydefect 0.10.1 for the correction", "known_error": "This sort of defect wasn't checked systematically, but donors' levels deeper than 0.1 eV were 0.4 eV from measured ones on average, and anion vacancies' 0.6 eV; formation energies were 0.5 eV off for Schottky and Frenkel pairs, nearly all in halides, and a like calculation of neutral oxygen vacancies was 0.8 eV off."}, "notes": ["Charges from +2 to −2 were calculated, in a supercell of 72 atoms whose images lie 9.8 Å apart. There, at one mean-value k-point, away from Γ, VASP relaxed 16 defect structures with PBEsol, and then, with r²SCAN, the best at each charge that the defect held. A relaxation stops, often at its first step in the second functional, once it is predicted to gain under 4 meV more in the first or 8 meV in the second, and that gain is counted. One that runs out of steps may have up to 50 meV left. The size correction (after Kumagai and Oba) uses a static permittivity of 8.2 to 9.3 by axis.", "The remaining notes are on the crystal's structure and ground state.", "The gap in r²SCAN is typically 20 to 30% too narrow, by our tests."], "caution": "Some of these results are doubtful; see the notes after them.", "structure": {"origin_choice": 2, "cell": {"a": 6.904, "c": 6.026}, "sites": [["Y", "4a", 0, 0.75, 0.125], ["P", "4b", 0, 0.25, 0.375], ["O", "16h", 0, 0.0754, 0.2157]], "relaxed_in": "r²SCAN", "starting_structure": "a measured one from the Crystallography Open Database"}, "values": {"host_band_gap_eV": 7.82, "stable_charges": null, "transition_levels": [{"charges": "+1/0", "above_valence_band_eV": 1.07, "below_conduction_band_eV": 6.75}, {"charges": "0/-1", "above_valence_band_eV": 3.75, "below_conduction_band_eV": 4.08}, {"charges": "-1/-2", "above_valence_band_eV": 4.72, "below_conduction_band_eV": 3.11}], "formation_energy_with_fermi_level_at_valence_band_top_eV": {"+1": 2.48, "0": 3.55, "-1": 7.29, "-2": 12.01}, "formation_energy_with_fermi_level_in_mid_gap_eV": 3.38, "growth_for_these_energies": {"favours_the_defect": "most", "chemical_potentials_from_elements_at_0_K_eV": {"O": -1.1}, "in_equilibrium_with": ["O₂ gas at 1000 K and 1 bar"]}, "opposite_growth": {"chemical_potentials_from_elements_at_0_K_eV": {"O": -4.01}, "in_equilibrium_with": ["solid YP from the Materials Project"], "adds_to_formation_energy_eV": 2.92}, "unpaired_electrons": {"+1": 1, "0": 0, "-1": 1, "-2": 0}, "capture_of_a_carrier": {"charge_before": 0, "captures": "electron", "zero_phonon_line_eV": 4.08, "relaxation_energy_eV": null, "mean_phonon_energy_meV": null, "huang_rhys_factor": null, "classical_barrier_to_nonradiative_capture_eV": null, "emission_peak_if_radiative_eV": null, "emission_width_at_300_K_eV": null}}, "ground_state": {"method": "r²SCAN", "program": "our DFT code", "energy_above_hull_meV_per_atom": 0, "magnetic_order": "none"}, "notes_on_the_results": {"notes": ["Aligned by the mean electrostatic potential, HSE06's valence-band top lies 0.83 eV below r²SCAN's, and its conduction-band bottom 0.38 eV above r²SCAN's, whose gap is 6.61 eV with the supercell's settings. Unless it is said below, a deep level stays put while those edges move, so its depth changes by that edge's shift.", "At a charge of −2, it has 2 P at 1.75 to 1.92 Å and 1 Y at 2.37 Å. At a charge of −1, with one unpaired electron and 89% of the atoms' spin on two O, it has 1 P at 1.60 Å and 1 Y at 2.40 Å, and one O atom has moved 0.8 Å away from it. At a charge of 0, it has 1 O at 1.50 Å. At a charge of +1, with one unpaired electron and 73% of the atoms' spin on two O, it has 1 O at 1.37 Å.", "At a charge of +2 it or the atoms near it can rearrange, but the best such structure that was found seems to miss being stable by 0.04 eV (which isn't settled) where it comes nearest: it has 1 O at 1.35 Å.", "From its element at 0 K, whatever else that would form, it costs 1.10 eV less.", "Where a closed shell's last filled and first empty orbitals lay close in energy and were at least partly localised, our DFT code relaxed it in r²SCAN both without spin and as a triplet. For the charge of +2, where they lay 0.15 eV apart, the triplet puts a hole into the valence band, and so isn't counted as a state of the defect; its total energy is 0.19 eV lower than the closed shell's. With the true, wider gap the defect might hold such a triplet, so the spin at +2 is unsure in r²SCAN. No state with opposed spins and no net moment was sought.", "At a charge of 0 the defect can capture an electron from the conduction-band bottom, which frees 4.08 eV. The energy that the atoms then give to phonons is uncertain, since before they move the captured carrier may lie partly in a band, so it isn't given, and nor is what follows from it. Any error in HSE06's gap passes into these energies. The electron is taken from its band's edge, though by this method it first traps itself in this crystal, by 0.53 eV, which would lower the zero-phonon line by as much.", "This method gives each carrier all of its band edge's move from r²SCAN to HSE06, or none of it, though a carrier may really take a part. Carriers that several atoms near the defect share are given none, which may leave the calculated state too low at a charge of +2 and +1. So the energy at a charge of +2 turns on that, and isn't settled.", "A separate search, for the crystal's doping limits, found this defect lower, with a formation energy at the valence-band top of 19.62 eV at a charge of −3. So which charges are stable isn't settled, nor is any level or energy that this undercuts.", "These numbers aren't settled, and are only for information. The charges that came out stable are +1, 0, −1 and −2. With the Fermi level at the valence-band top, the formation energy came out at 2.51 eV at a charge of +2.", "O₂ is taken as no richer than at 1000 K and 1 bar, and all else is at 0 K. With the Fermi level less than 1.82 eV below the conduction-band bottom its energy is below zero, so it would form until it had pushed the Fermi level back.", "Each charge's spin was chosen at a k-point that splits degenerate levels, and in PBEsol unless another came close there or a triplet was run as above, so a higher one may be the true one. Only its likeliest places were calculated, so a lower one may have been missed. Only the nearest neighbours are listed, so longer bonds may be left out. HSE06 often makes so wide a gap too narrow, by a few tenths of an eV or, in the widest, by over 2 eV, so levels may lie further from one edge or both than is given, and one just inside the true gap may be missed. The edges' error also passes into the formation energies of charged states, and of those with a shallow or localised carrier.", "The remaining notes are on the crystal's structure and ground state.", "Learned potentials relaxed some other structures of this formula and put them higher, and DFT didn't calculate them, so one may still be lower."]}, "run_times": {"this_property": ["Our DFT code, r²SCAN single point (12 atoms, 4×4×4 k-mesh): 6 s on 4 vCPUs (AMD EPYC).", "Our DFT code, HSE06 single point with band energies (12 atoms, 32 k-points, bands at 3 k-points): 19 s on 16 vCPUs (AMD EPYC).", "Our DFT code, r²SCAN single point with band energies (12 atoms, 5×5×5 k-mesh, bands at 4 k-points): 7 s on 4 vCPUs (AMD EPYC).", "Our DFT code, r²SCAN DFPT Γ-point phonons, permittivity and Born charges with their ground state (12 atoms, 4×4×4 k-mesh, further k-points of its own for the field's response): 24 s on 16 vCPUs (Intel Xeon).", "pydefect, finite-size charge corrections, 18 runs: 2 to 4 s each on 4 vCPUs, summing to 56 s.", "Our DFT code, r²SCAN relaxation of a supercell's atoms, to compare its spins, 2 runs (73 atoms, 1 k-point): 1.9 min (3 steps) and 5.6 min (spin-polarised, 5 steps) on 4 vCPUs (Intel Xeon).", "Its runs, timed or not, include those on the perfect crystal, and any on an element, but not those behind its hull of competing phases."]}}